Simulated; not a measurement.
{"formula": "Sc6P2SeS3", "space_group": "C2/m", "property": "electric field gradients and quadrupole couplings", "method": {"name": "r²SCAN", "program": "dft", "known_error": "In our tests on 74 crystals, 83 quadrupole couplings of various elements lay typically 10% from the measured ones, and within 25% four times in five, though small ones can be far off."}, "notes": ["The gradients are for atoms at rest. Vzz is the tensor's principal value of largest size. A coupling is the size of eQVzz/h, for the isotope's tabulated quadrupole moment Q (Stone, IAEA, INDC(NDS)-0833, 2021). A site's number counts its element's sites in the structure's order."], "caution": "Some of these results are doubtful; see the notes after them.", "structure": {"cell": {"a": 16.311, "b": 3.737, "c": 7.499, "beta": 103.15}, "sites": [["Sc", "4i", 0.1696, 0, 0.5783], ["Sc", "4i", 0.1721, 0, 0.0991], ["Sc", "4i", 0.4951, 0, 0.7315], ["P", "4i", 0.3331, 0, 0.6655], ["Se", "2a", 0, 0, 0], ["S", "2c", 0, 0, 0.5], ["S", "4i", 0.3361, 0, 0.1643]], "relaxed_in": "r²SCAN", "starting_structure": "a calculated one from the Alexandria database"}, "values": {"sites": {"Sc1": {"Vzz_1e21_V_per_m2": 0.35, "asymmetry": 0.57, "Vzz_axis": "at 69° to its shortest bond (to P)", "isotope": "45Sc", "quadrupole_coupling_size_MHz": 1.88, "highest_NQR_line_MHz": 0.39}, "Sc2": {"Vzz_1e21_V_per_m2": 1.26, "asymmetry": 0.24, "Vzz_axis": "along its bonds to S and Se", "isotope": "45Sc", "quadrupole_coupling_size_MHz": 6.72, "highest_NQR_line_MHz": 1.43}, "Sc3": {"Vzz_1e21_V_per_m2": -0.77, "asymmetry": 0.09, "Vzz_axis": "along its bonds to P and S", "isotope": "45Sc", "quadrupole_coupling_size_MHz": 4.11, "highest_NQR_line_MHz": 0.88}, "P": {"Vzz_1e21_V_per_m2": 0.19, "asymmetry": 0.41}, "Se": {"Vzz_1e21_V_per_m2": 1.0, "asymmetry": 0.7}, "S1": {"Vzz_1e21_V_per_m2": 1.14, "asymmetry": 0.59, "isotope": "33S", "quadrupole_coupling_size_MHz": 1.91, "highest_NQR_line_MHz": 1.01}, "S2": {"Vzz_1e21_V_per_m2": -0.76, "asymmetry": 0.23, "isotope": "33S", "quadrupole_coupling_size_MHz": 1.27, "highest_NQR_line_MHz": 0.643}}}, "ground_state": {"method": "r²SCAN", "program": "dft", "energy_above_hull_meV_per_atom": 16, "magnetic_order": "none"}, "notes_on_the_results": {"notes": ["At P, Se, S1 and S2, a coarser mesh of k-points may change the gradient by up to a quarter, or by 0.04 × 10²¹ V/m² where it is small."]}, "run_times": {"this_property": ["r²SCAN single point with electric field gradients, 2 runs (12 atoms): 14 s (450 k-points) and 23 s (972 k-points) on 16 vCPUs (AMD EPYC)."]}}